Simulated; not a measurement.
{"formula": "Cs2PuTa3O12", "space_group": "R-3m", "property": "effective masses", "method": {"name": "r²SCAN without spin–orbit coupling or phonons, as the bare bands' conductivity masses, averaged over each edge's carriers at 300 K", "program": "The DFT code and BoltzTraP2 26.3.1", "known_error": "We have no test on magnets or on f bands, whose masses depend strongly on the functional."}, "notes": ["A carrier's mass is the harmonic mean over directions.", "The distance to the next band is the least at one k-point, among the states within 0.1 eV of the edge.", "The moments are held in their order, which a real crystal may have lost at 300 K. Another order, even of nearly the same energy, can halve or double a heavy mass.", "In reality an actinide's 5f bands are much changed by spin–orbit coupling and by correlation, which are left out, so the figures for any edge that is made of them are only a rough guide.", "The remaining notes are on the crystal's structure and ground state.", "A partly filled 5f shell has several states in r²SCAN, and a calculation can end in one that is up to 0.1 eV per atom above the lowest, with another gap and another ranking of the magnetic orders.", "r²SCAN puts the filled 5f levels of plutonium too high and the empty ones too low, so the real gap may be much wider than r²SCAN's, as it was by 1.5 to 2 eV in our tests of three dioxides.", "With spin–orbit coupling a gap in r²SCAN is usually too narrow, so it needn't be nearer the real one than the gap without.", "r²SCAN can choose the wrong magnetic order, or give one to a crystal that really has none."], "caution": "Some of these results are doubtful; see the notes after them.", "structure": {"cell": {"a": 7.407, "c": 18.676}, "sites": [["Cs", "6c", 0, 0, 0.3843], ["Pu", "3a", 0, 0, 0], ["Ta", "9d", 0.5, 0, 0.5], ["O", "18h", 0.1244, 0.8756, 0.1852], ["O", "18h", 0.127, 0.873, 0.9384]], "relaxed_in": "r²SCAN", "starting_structure": "a calculated one from the Alexandria database"}, "values": {"electron_mass_mₑ": 2.0, "electron_masses_by_direction_mₑ": {"in the ab plane": 2.6, "along c": 1.4}, "electron_density_of_states_mass_mₑ": 1.7, "effective_density_of_conduction_states_at_300_K_per_cm3": 5.6e+19, "distance_to_the_next_conduction_band_of_its_spin_eV": 0.12, "hole_mass_mₑ": 2.8, "hole_masses_by_direction_mₑ": {"in the ab plane": 1.9, "along c": 34}, "hole_density_of_states_mass_mₑ": 10, "effective_density_of_valence_states_at_300_K_per_cm3": 8.3e+20, "distance_to_the_next_valence_band_of_its_spin_eV": 0.0}, "ground_state": {"method": "r²SCAN", "program": "dft", "energy_above_hull_meV_per_atom": 16, "magnetic_order": "antiferromagnetic"}, "notes_on_the_results": {"notes": ["Two bands of one spin meet at the valence top, to within 5 meV.", "The gap of these bands, 1.36 eV, is well under HSE06's, 2.37, so their edges may be other states than the real ones, or have other shapes.", "The magnetic cell is twice as large as the crystal's primitive cell. That folds the bands, so the next band can be the same one, brought from another wavevector.", "The remaining notes are on the crystal's structure and ground state.", "The ground state's moments on plutonium are the spins alone, without the orbital moments that spin–orbit coupling brings. The real moments on plutonium, and their order, may be quite different, or they may vanish.", "The spins lie 7.4 Å or more apart and hardly couple, so they would be paramagnetic at all but the lowest temperatures.", "The ground state's band edges weren't searched for again with spin–orbit coupling, so its gap with that may be too wide."]}, "run_times": {"this_property": ["r²SCAN single point with band energies, 8 runs (36 atoms, 64 k-points, spin-polarised): from 36 s (bands at 1 k-point) to 5.3 min (bands at 257 k-points) on 16 vCPUs (Intel Xeon), summing to 24 min.", "BoltzTraP2, band interpolation and Boltzmann transport (36 atoms, 28 bands, 355 irreducible k-points): 8 s on 4 vCPUs (AMD EPYC).", "Together these used 6.3 vCPU-hours."]}}